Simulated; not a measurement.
{"step": "CH3O* → CH3* + O*", "face": "Al₃Ti(110)", "about": "Part of a network of reactions for the thermal atomic layer deposition of Al3Ti on itself. The slab was cut from the crystal at rev-vdW-DF2's lattice (a = 3.833, c = 8.610 Å), and is 8.1 Å thick, with its lowest 57% of atoms held and Al outermost. In rev-vdW-DF2 it had the lowest surface energy of 23 endings of 9 low-index faces that aren't polar, each in its smallest cell, at chemical potentials midway between those of the film's equilibria with its two neighbouring solids. In rev-vdW-DF2's tests of this slab with Cl, CO and an adatom, a finer k-mesh than the energies' moved an energy of adsorption by up to 0.03 eV (1.9%), a wider cell (where the site was the same) by 0.007 eV (0.5%), and more held layers by 0.07 eV (4.5%), where the percentages are of those energies' mean size.", "method": "Plane-wave PAW DFT in our DFT code. rev-vdW-DF2 made the structures and vibrations, from starts that learned potentials proposed, and r²SCAN+rVV10, optB88-vdW and RPBE are single points on those structures. optB88-vdW is close kin to rev-vdW-DF2, so their agreement shows little, and RPBE has no dispersion, so it binds large fragments too weakly. A star marks what is adsorbed. Each fragment is alone in its cell on a clean face, where a film that grows is crowded and rough. Energies are electronic, with no zero-point energy unless they say so. The slab is Al66Ti18, with its lowest 48 atoms held, in a cell of 1.40 nm² by 25 Å, with a dipole correction. Its k-mesh is 2×2 shifted for structures and 3×3 shifted for energies, which are extrapolated from a Gaussian smearing of 0.2 eV. Each energy had a search for lower electronic states. rev-vdW-DF2's also tested for a magnet, and the other methods have spin only where it found one. Wavenumbers are with the slab held still, so by the reduced mass the stretch of a bond to one of its atoms is too low, by up to about half where that atom is much the lighter. Reactants and products are each at their lowest found, and apart, from runs that aren't among those timed here. Atoms count as bonded within 1.22 times the sum of their covalent radii plus 0.1 Å, and hollows of different stacking aren't told apart.", "search": "The learned potential PET-MAD began 18 scans and 40 guesses with the bonds half made, and refined the lowest, which it also tried at 24 other places. Another learned potential climbed from 32 copies of the lowest tops. DFT tried 2 of the lowest paths, and a lower one may exist. Moves between sites and conformers are taken to be faster than the step. One calculator jumped between all these structures, which is the likely cause of any warning on its trajectory's energy.", "known_errors": ["Against 15 barriers of small molecules on Ru, Rh, Ir and NiAl, derived from measurements (three are those of functionals that match molecular beams, one of them RPBE), the mean absolute error was 0.41 eV (46% of the mean size) in rev-vdW-DF2, 0.50 (55%) in r²SCAN+rVV10, 0.35 (39%) in optB88-vdW and 0.16 (18%) in RPBE. On average rev-vdW-DF2 put the 7 from the gas 0.56 eV (77%) too low, the 5 splittings on the surface 0.29 eV (31%) too low and the 3 recombinations 0.28 eV (22%) too high. In rev-vdW-DF2, 29 differences between them of over 0.2 eV (0.87 on average) were 58% off, and 86% had the right sign. So rev-vdW-DF2 missed our pass mark (0.2 eV and 25%, with differences under 50% off and 85% right in sign). RPBE met it. Trends between faces are barely tested. No measured case had a halogen, a precursor or a large ligand, or was on Mo or a silicide.", "A random 162 steps were searched again on PET-MAD alone, about three times as hard and from another seed. In rev-vdW-DF2 its top was over 0.1 eV lower (about 14% of a typical barrier) in 24, and that much higher in 11. Only 10 of the lower ones were converged saddles that lead to the products, and those were at most 0.5 eV lower.", "As a test of the program alone, VASP made r²SCAN+rVV10 single points on the same structures for 1099 steps of smaller fragments without spin. Its barriers differed from our DFT code's by a mean 0.004 eV (0.6% of their mean size), and by at most 0.03."], "outcome": "The top is a saddle that was converged on DFT's forces, with a negative curvature along its mode. DFT relaxations from its two sides gave the structures before and after it. Those could stop at 0.05 eV/Å, so either may be a shelf and no true minimum.", "top_above_the_reactants_eV": {"rev-vdW-DF2": 1.0, "r²SCAN+rVV10": 0.92, "optB88-vdW": 0.92, "RPBE": 1.1, "range": "0.18 eV, 18% of their mean size (0.08 eV without RPBE)"}, "reaction_energy_eV": {"rev-vdW-DF2": -1.06, "r²SCAN+rVV10": -1.07, "optB88-vdW": -1.17, "RPBE": -0.98, "range": "0.19 eV, 18% of their mean size (0.11 eV without RPBE)", "signs": "agree"}, "rates": {"about": "By transition-state theory, at kT/h over the highest in free energy of the top and the two sides, with no tunnelling, diffusion or count of equivalent paths. Where two fragments meet, a constant is per site, and is to be multiplied by both coverages. The adsorbate's atoms vibrate harmonically on a rigid slab, with imaginary modes and those under 50 cm⁻¹ raised to that, which understates the entropy of what is loosely bound.", "°C": [200, 300, 400], "forward": {"rev-vdW-DF2_zero_point_change_to_the_top_eV": -0.14, "rev-vdW-DF2_prefactor_over_the_top_at_300_°C_per_s": "2.3e+13", "log10_rate_constant_per_s": {"rev-vdW-DF2": [4.0, 5.8, 7.0], "r²SCAN+rVV10": [5.0, 6.5, 7.7], "optB88-vdW": [5.0, 6.5, 7.6], "RPBE": [3.0, 4.9, 6.2], "range": [2.0, 1.6, 1.5], "range_without_RPBE": [1.0, 0.7, 0.7]}}, "backward": {"rev-vdW-DF2_zero_point_change_to_the_top_eV": -0.04, "rev-vdW-DF2_prefactor_over_the_top_at_300_°C_per_s": "8.6e+12", "log10_rate_constant_per_s": {"rev-vdW-DF2": [-8.7, -4.9, -2.2], "r²SCAN+rVV10": [-7.9, -4.2, -1.6], "optB88-vdW": [-9.0, -5.1, -2.4], "RPBE": [-8.9, -5.1, -2.3], "range": [1.1, 0.9, 0.8], "range_without_RPBE": [1.1, 0.9, 0.8]}}}, "in_rev-vdW-DF2": {"apart": {"CH3O*": "O to 2 Al", "CH3*": "C to 1 Al", "O*": "O to 2 Al and 1 Ti"}, "along_the_path": {"before": {"eV_against_the_top_on_the_structures_mesh": -0.99, "parting_C1–O5_Å": 1.45, "bonded": "O to 2 Al"}, "top": {"eV_against_the_top_on_the_structures_mesh": 0.0, "parting_C1–O5_Å": 2.12, "bonded": "O to 2 Al and 1 Ti"}, "after": {"eV_against_the_top_on_the_structures_mesh": -2.05, "parting_C1–O5_Å": 3.09, "bonded": "C to 2 Al; O to 2 Al and 1 Ti"}}, "at_the_top": {"bonds_to_the_slab_Å": {"O5–Al(s)": [1.81, 1.81], "O5–Ti(s)": [2.28]}, "own_bonds_Å": {"C1–H2": 1.09, "C1–H3": 1.09, "C1–H4": 1.09}, "bader_charge_e": -1.42, "bader_charges_e": {"C1": -0.0, "H2": 0.05, "H3": 0.04, "H4": 0.04, "O5": -1.55}, "work_function_eV": {"clean": 4.3, "with_it": 4.1}, "d_band_centre_of_the_bonded_atoms_when_clean_eV": 1.23, "moment_of_the_cell_μB": 0.36, "largest_move_of_a_slab_atom_Å": 0.16, "wavenumbers_cm-1": "413i 61 83 100 194 344 508 539 602 845 1360 1363 3011 3182 3185", "structure_Å": "C1 0.00 0.00 2.65; H2 0.86 -0.66 2.56; H3 -0.99 -0.45 2.62; H4 0.12 0.96 3.16; O5 0.02 0.63 0.63; Ti(s) 0.02 -0.75 -1.19; Al(s) 1.51 1.43 -0.01; Al(s) -1.48 1.43 -0.01"}}, "doubts": ["Some of these results are doubtful; see the notes after them."], "notes_on_the_results": {"doubts": ["The top has a moment in r²SCAN+rVV10 that differs from rev-vdW-DF2's by over 2 μB, so that energy may include the slab's own magnetism."]}, "run_times": ["a search for a fragment's poses with the learned potential PET-MAD (89 atoms): 128 s on 16 vCPUs (AMD EPYC).", "a search for a step's saddles with the learned potential PET-MAD (89 atoms): 1,359 s on 16 vCPUs (AMD EPYC).", "rev-vdW-DF2 search for a saddle and its ends in our DFT code, with the learned potential PET-MAD choosing the steps, 3 runs (89 atoms): 443 to 738 s each on 16 vCPUs (AMD EPYC, Intel Xeon).", "rev-vdW-DF2 relaxation of a slab in our DFT code (84 atoms): 22 s on 16 vCPUs (AMD EPYC).", "rev-vdW-DF2 single point on a slab in our DFT code, with a search for lower electronic states, 4 runs (84 to 89 atoms): 16 to 319 s each on 16 vCPUs (AMD EPYC).", "r²SCAN+rVV10 single point on a slab in our DFT code, with a search for lower electronic states, 3 runs (84 to 89 atoms): 87 to 942 s each on 16 vCPUs (AMD EPYC, Intel Xeon).", "optB88-vdW single point on a slab in our DFT code, with a search for lower electronic states, 3 runs (84 to 89 atoms): 23 to 340 s each on 16 vCPUs (AMD EPYC, Intel Xeon).", "RPBE single point on a slab in our DFT code, with a search for lower electronic states, 3 runs (84 to 89 atoms): 21 to 189 s each on 16 vCPUs (AMD EPYC, Intel Xeon).", "searches for saddles and their ends with a learned potential, and not DFT (89 atoms): 21 s on one shared H100.", "rev-vdW-DF2 force constants of an adsorbate by finite differences in our DFT code, 2 runs (89 atoms): 603 to 965 s each on 16 vCPUs (AMD EPYC, Intel Xeon)."]}